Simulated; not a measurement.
{"formula": "Mg3ZnS4", "space_group": "P-43m", "property": "point defect", "of": {"defect": "interstitial H"}, "method": {"name": "HSE06 supercell at one k-point, with the atoms held where r²SCAN left them after a search in PBEsol, and corrected for its size", "program": "VASP 6.6.1, with our DFT code for the band gap and the permittivities, and pydefect 0.10.1 for the correction", "known_error": "Hydrogen's levels were 0.09 eV from measured ones on average in eight semiconductors, though in wide gaps it came out deep where a shallow state is also seen."}, "notes": ["Charges from +1 to −1 were calculated, in a supercell of 48 atoms whose images lie 9.7 Å apart. There, at one mean-value k-point, away from Γ, VASP relaxed ten defect structures with PBEsol, and then, with r²SCAN, the best at each charge that the defect held. A relaxation stops, often at its first step in the second functional, once it is predicted to gain under 4 meV more in the first or 8 meV in the second, and that gain is counted. One that runs out of steps may have up to 50 meV left. The size correction (after Kumagai and Oba) uses a static permittivity of 6.8.", "Only its likeliest places were calculated, so a lower one may have been missed. Only the nearest neighbours are listed, so longer bonds may be left out.", "The remaining notes are on the crystal's structure and ground state.", "The gap in r²SCAN is typically 20 to 30% too narrow, by our tests."], "caution": "Some of these results are doubtful; see the notes after them.", "values": {"host_band_gap_eV": 4.1, "stable_charges": [1, -1], "transition_levels": [{"charges": "+1/-1", "above_valence_band_eV": 2.52, "below_conduction_band_eV": 1.58}]}, "structure": {"cell": {"a": 5.594}, "sites": [["Mg", "3c", 0, 0.5, 0.5], ["Zn", "1a", 0, 0, 0], ["S", "4e", 0.2437, 0.2437, 0.2437]], "relaxed_in": "r²SCAN", "starting_structure": "a calculated one from the Alexandria database"}, "ground_state": {"method": "r²SCAN", "program": "our DFT code", "energy_above_hull_meV_per_atom": 35, "magnetic_order": "none"}, "notes_on_the_results": {"notes": ["VASP then ran HSE06 on three of the defect's structures and on the perfect cell, with the atoms held. Those are the states that were stable in r²SCAN or might become so, and the hybrid hasn't tested any other charge. The valence-band top is the perfect cell's highest level, moved by r²SCAN's step from its k-point to the true top, and the gap of 4.1 eV is HSE06's by our DFT code.", "As the Fermi level rises through the gap, the defect's charge goes from +1 to −1. (+1/−1) lies 2.52 eV above the valence-band top and 1.58 eV below the conduction-band bottom. It takes more than one electron at once (negative U), and there the charge 0 lies 0.82 eV higher.", "Counting from the valence-band top, the study from r²SCAN's energies, in the same gap, has (+1/−1) at 2.46 eV.", "At a charge of +1, it has 1 S at 1.35 Å, and one Zn atom has moved 0.8 Å away from it. At a charge of −1, it has 3 Mg at 1.97 Å.", "HSE06 often makes so wide a gap too narrow, by a few tenths of an eV or, in the widest, by over 2 eV, so levels may lie further from one edge or both than is given, and one just inside the true gap may be missed."]}, "run_times": {"this_property": ["Our DFT code, r²SCAN single point (8 atoms, 54 k-points): 2 s on 4 vCPUs (AMD EPYC 9R45).", "Our DFT code, HSE06 single point (8 atoms, 32 k-points): 11 s on 16 vCPUs (AMD EPYC).", "Our DFT code, r²SCAN single point with band energies (8 atoms, 108 k-points, bands at 4 k-points): 6 s on 4 vCPUs (AMD EPYC).", "Our DFT code, r²SCAN DFPT Γ-point phonons, permittivity and Born charges with their ground state (8 atoms, 54 k-points, further k-points of its own for the field's response): 38 s on 4 vCPUs (AMD EPYC).", "pydefect, finite-size charge corrections, 12 runs: 2 to 3 s each on 4 vCPUs (AMD EPYC), summing to 26 s.", "Its runs, timed or not, include those on the perfect crystal, and the semilocal search for the defect's structures."]}}